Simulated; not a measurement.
{"formula": "La3Rh4P4", "space_group": "Immm", "property": "relaxed structure and formation energy", "method": {"name": "r²SCAN", "program": "dft", "known_error": "On compounds other than oxides and halides in our tests, it missed measured formation enthalpies by 0.06 eV per atom and volumes by 1.6% on average. Its competing phases and elements may have used any of our builds. Put on one zero, their energies agreed within 0.13 meV per atom in nine of ten, but about one magnetic run in fifty ended in another state."}, "notes": ["A learned potential took the relaxation's first steps, and DFT finished it. No distortion of lower symmetry was looked for, except any that an order of spins or orbitals brings, so the crystal may be unstable against one.", "The hull is built from a list of measured and predicted phases of these elements, in the same method. Most of those were relaxed by a learned potential and then loosely by DFT, which in a few left the potential's cell as it was.", "In our tests the cohesive energies of 22 transition metals missed by 0.4 eV per atom on average, and a compound carries its elements' errors in proportion.", "The states at the Fermi level are averaged over about 0.1 eV.", "A label such as La1 counts that element's sites, in the structure's order.", "The formation energy is relative to double hcp La, fcc Rh and black P (measured enthalpies usually start from red P or else from white P, which lies higher).", "Our list of phases has no other structure of this formula, so none was compared."], "structure": {"cell": {"a": 4.073, "b": 4.112, "c": 24.461}, "sites": [["La", "2a", 0, 0, 0], ["La", "4j", 0.5, 0, 0.3548], ["Rh", "4i", 0, 0, 0.2475], ["Rh", "4j", 0.5, 0, 0.0976], ["P", "4i", 0, 0, 0.4509], ["P", "4j", 0.5, 0, 0.1946]], "relaxed_in": "r²SCAN", "before_relaxation": {"source": "a calculated one from the Open Quantum Materials Database", "space_group": "Immm", "cell": {"a": 4.068, "b": 4.12, "c": 24.618}, "sites": [["La", "2a", 0, 0, 0], ["La", "4j", 0.5, 0, 0.3552], ["Rh", "4i", 0, 0, 0.2475], ["Rh", "4j", 0.5, 0, 0.0977], ["P", "4i", 0, 0, 0.4516], ["P", "4j", 0.5, 0, 0.1945]]}}, "values": {"formation_energy_eV_per_atom": -1.339, "energy_above_hull_meV_per_atom": 16, "cohesive_energy_eV_per_atom": 5.62, "band_gap_eV": 0.0, "states_at_fermi_level_per_eV_per_atom": 0.38, "unenhanced_sommerfeld_coefficient_mJ_per_K2_per_mol_of_atoms": 0.9, "density_g_per_cm3": 7.72, "volume_Å3_per_atom": 18.62, "magnetic_order": "none", "dimensions_of_bonding": 3, "is_polar": false, "nearest_neighbours_Å": {"Rh–P": 2.37, "La–P": 3.11}, "neighbours": {"La1": "8 P at 3.13 Å and 4 Rh at 3.14 Å", "La2": "6 P (2 at 3.11 and 4 at 3.14 Å) and 8 Rh (4 at 3.12, 2 at 3.24 and 2 at 3.32 Å) [LaP₆ trigonal prism; 1 more P at 3.92 Å]", "Rh1": "4 P (2 at 2.41 and 2 at 2.50 Å), 4 Rh at 2.90 Å and 4 La (2 at 3.24 and 2 at 3.32 Å) [RhP₄ tetrahedron, angles 108 to 115°]", "Rh2": "3 P at 2.37 Å and 6 La (4 at 3.12 and 2 at 3.14 Å) [RhP₃ trigonal plane]", "P1": "2 Rh at 2.37 Å, 1 P at 2.40 Å and 6 La (2 at 3.11 and 4 at 3.13 Å)", "P2": "5 Rh (1 at 2.37, 2 at 2.41 and 2 at 2.50 Å) and 4 La at 3.14 Å"}, "lowest_mixture_of_other_formulas": [{"formula": "La7Rh17P12", "space_group": "C2/m", "share_of_atoms": 0.654, "formation_energy_eV_per_atom": -1.214, "structure_is_by_analogy": true}, {"formula": "LaP", "space_group": "Fm-3m", "share_of_atoms": 0.182, "formation_energy_eV_per_atom": -1.823, "structure_is_from": "the Materials Project"}, {"formula": "LaRhP", "space_group": "I4_1md", "share_of_atoms": 0.164, "formation_energy_eV_per_atom": -1.399, "structure_is_from": "the Materials Project"}], "energy_above_that_mixture_meV_per_atom": 16}, "notes_on_the_results": {"notes": ["Through its 8 P, La1 shares faces with 4 La, edges with 8 La and 4 Rh, and corners with 8 La and 8 Rh. Through its 6 P, La2 shares faces with 2 La, edges with 4 La and 8 Rh, and corners with 8 La (La–P–La 135 to 136°) and 8 Rh. Through its 4 P, Rh1 shares edges with 4 La and 4 Rh, and corners with 8 La and 8 Rh (Rh–P–Rh 111 to 125°). Through its 3 P, Rh2 shares edges with 6 La, and corners with 4 La and 6 Rh (Rh–P–Rh 120 to 125°).", "The relaxed crystal is itself among the listed phases, one from OQMD.", "No lower state came from starting with parallel or opposed spins."]}, "run_times": {"relaxation_and_ground_state": ["The learned potential PET-MAD, first guess at the structure, which DFT may not use (11 atoms): 10 s on 4 vCPUs (Intel Xeon).", "r²SCAN single point, 10 runs: from 8 s (11 atoms, 200 k-points, light settings) to 2.7 min (22 atoms, 100 k-points, spin-polarised, light settings) on 4 vCPUs, summing to 5.6 min.", "r²SCAN single point (11 atoms, 144 k-points, spin-polarised, light settings): 3 s on one H100 GPU.", "r²SCAN single point (22 atoms, 100 k-points, spin-polarised, light settings): 13 s on 16 vCPUs (AMD EPYC).", "r²SCAN relaxation (11 atoms, 200 k-points, 6 steps): 30 s on 4 vCPUs (Intel Xeon 6975P-C).", "r²SCAN single point with band energies (11 atoms, 240 k-points, bands at 186 k-points): 39 s on 4 vCPUs (Intel Xeon 6975P-C).", "Together these used 31 vCPU-minutes and 3 s of an H100."]}}